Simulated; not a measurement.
{"formula": "MnScInF6", "space_group": "P312", "property": "lattice thermal conductivity", "of": {"temperature_K": 600}, "method": {"name": "the phonons' Boltzmann equation with three-phonon, four-phonon and isotope scattering but none by spins, and wave-like tunnelling between branches, on forces from r²SCAN+U", "program": "The DFT code, phono3py 4.13 and FourPhonon 1.3, with our own scripts for the force constants", "known_error": "In our tests near 300 K, some in PBEsol, crystals that were too anharmonic for this method or had imaginary modes came out at 0.3 to 4 times the measured value."}, "notes": ["The crystal is taken as perfectly ordered, and any mixing of its elements on one kind of site, as in a solid solution, would usually lower the conductivity, and greatly if their masses differ widely.", "The forces are those of the ferromagnetic state that was calculated, at 0 K. Heat that the spins carry is left out, and so is their scattering of phonons. That scattering would lower the lattice's part, above all where the spins are disordered. In our test at 300 K, MnF₂, MnO and MnTe, and NiO and Fe₂O₃ with a U, came out at 0.7 to 1.4 times their measured conductivities, but Cr₂O₃ at 3.4 times.", "Wavevectors q are in the reciprocal axes of the conventional cell.", "The remaining notes are on the crystal's structure and ground state.", "In our tests on five chlorides and bromides, the gap in r²SCAN with a U was up to 1.5 eV too narrow. We have tested no fluoride, whose gap may be several eV too narrow.", "r²SCAN+U can choose the wrong magnetic order, or give one to a crystal that really has none."], "caution": "Some of these results are doubtful; see the notes after them.", "values": {"conductivity_W_per_m_K": null}, "structure": {"cell": {"a": 5.631, "c": 5.71}, "sites": [["Mn", "1a", 0, 0, 0], ["Sc", "1c", "1/3", "2/3", 0], ["In", "1f", "2/3", "1/3", 0.5], ["F", "6l", 0.0556, 0.3468, 0.1943]], "relaxed_in": "r²SCAN+U (U = 1.7 eV on Mn)", "starting_structure": "a calculated one from the Alexandria database"}, "ground_state": {"method": "r²SCAN+U", "program": "dft", "energy_above_hull_meV_per_atom": 69, "magnetic_order": "ferromagnetic", "kind_of_order_is_decided_in_this_method": false}, "notes_on_the_results": {"notes": ["The conductivity isn't settled, since in displacements as large as thermal motion's at 600 K the cubic forces are 32.1% of the harmonic ones, and we trust force constants of the lattice at rest only up to 30%. The fitted force constants give no imaginary phonon.", "Its phonons' widths are on average 38.0% of their frequencies, counting none as over 100%, where we trust this perturbation theory only up to 8%. Without four-phonon scattering, whose calculated rates are unsure once they are so high, the mean width would be 13.5%. The solution itself came to 0.70 W/(m K), as a mean over directions. That and the figures below may be far off, and count as no values. In our tests, crystals that were too anharmonic mostly came out at 0.4 to 0.9 times their measured conductivities, but CuI at 4 times. The force constants were fitted to the forces in 158 randomly displaced supercells, with Born charges found by perturbation theory with PBEsol+U, on the crystal as relaxed in that, with a U of 3.9 eV on Mn.", "By direction, the solution came to 0.79 W/(m K) in the plane of a and b, and 0.51 along c.", "The heat capacity is 2.30 MJ/(m³ K). In displacements as large as classical thermal motion's, the cubic forces are 32% of the harmonic ones. The strongest bonds set that figure, which says little of a loosely held atom. Over all the modes, most of which carry little heat, the phonons' widths are on average 38.0% of their frequencies, and would be 13.5% without four-phonon scattering. Four-phonon collisions make 54% of the scattering of those that carry the heat.", "Half of the heat is carried by phonons below 124 cm⁻¹, and nine tenths below 435, in a spectrum that reaches 531. Half is carried by free paths of over 0.24 nm, in modes that hold 8.6% of the heat capacity. Half is carried by phonons that are faster than 1.6 km/s, and half by those that live longer than 0.15 ps. These medians follow whichever modes still carry the heat, so more scattering can raise them.", "By frequency, in steps of 50 cm⁻¹ from zero, the shares of the heat are 34, 10, 11, 14, 8, 5, 2, 4, 4 and 5%, with 3% above 500. By branch, counted from the lowest at each wavevector, the first 6 carry 10, 16, 7, 2, 2 and 4%, and the other 21 together 59%.", "These are the 8 modes with the largest shares of the heat on this mesh of 1,089 wavevectors, each with its number of equivalent wavevectors, its frequency, speed and lifetime, and their joint share: branch 3 at q = (1/11, 0, 0), ×6, 27 cm⁻¹, 4.2 km/s, 0.90 ps, 3.5%; branch 2 at q = (1/11, 0, 1/9), ×12, 15 cm⁻¹, 1.8 km/s, 1.9 ps, 2.6%; branch 2 at q = (1/11, 0, 0), ×6, 12 cm⁻¹, 1.9 km/s, 3.2 ps, 2.5%; branch 3 at q = (1/11, 0, 1/9), ×12, 31 cm⁻¹, 3.4 km/s, 0.29 ps, 1.4%; branch 2 at q = (1/11, 1/11, 0), ×6, 19 cm⁻¹, 1.8 km/s, 2.2 ps, 1.3%; branch 1 at q = (1/11, 0, 1/9), ×12, 14 cm⁻¹, 1.5 km/s, 1.3 ps, 1.2%; branch 2 at q = (1/11, 1/11, 1/9), ×6, 19 cm⁻¹, 1.6 km/s, 2.4 ps, 0.9%; branch 2 at q = (1/11, 0, 2/9), ×12, 24 cm⁻¹, 1.6 km/s, 0.76 ps, 0.6%. The modes nearest Γ also stand for the longer waves that the mesh misses, so their shares, and those of the lowest frequencies, depend on the mesh. The four-phonon rates are sampled at random, so the lifetime and share of a mode that is scattered mostly that way can be far off.", "It would be 24% higher without four-phonon scattering, the same with one isotope of each element, and the same by relaxation times, which treat every collision as resisting the flow. Tunnelling between modes gives 84% of it, or 0.59 W/(m K), which is left out of the shares of the heat above. In grains of 100 nm, whose walls scatter every phonon, it is 0.70 W/(m K), or 100% as much. That includes 0.59 W/(m K) of tunnelling, which was calculated again with the walls' scattering added to the modes' widths. Of the heat in those grains, tunnelling aside, half is carried below 125 cm⁻¹ and nine tenths below 435, and the lowest three branches carry 32%. With tunnelling, the conductivity within such a grain is 0.79 W/(m K) along a, 0.79 along b and 0.51 along c. Tunnelling isn't calculated again for the mean values without four-phonon scattering and with one isotope of each element, but is held at 0.59 W/(m K).", "By the fitted force constants, the lowest optical mode at Γ is 50 cm⁻¹, moving the atoms mostly perpendicular to c, with 64% of its kinetic energy on In and 23% on F; and the lowest mode of the waves that double the cell, at M, is 20 cm⁻¹, with 49% of its kinetic energy on In and 40% on F. Under 40 cm⁻¹ the fit can be off by tens of cm⁻¹, and can hide a weak instability. A mode can be low because its atoms are heavy, so these shares needn't show which atom is held most loosely.", "At 600 K its phonons are strongly damped. Heat then also shifts their frequencies, which is left out, and can change the value by a third or more.", "A separate calculation of its harmonic spectrum, by frozen waves, found no imaginary mode at its own wavevectors.", "The remaining notes are on the crystal's structure and ground state.", "The magnetic order is undecided, since the lowest states are too close to rank with confidence.", "The gap depends on the order: in r²SCAN+U and on the same k-points, another state, with opposed spins and no net moment, has a gap that is 0.26 eV wider."]}, "run_times": {"this_property": ["Drawing of randomly displaced supercells: 2 s on 4 vCPUs (AMD EPYC).", "r²SCAN+U single point, 146 runs (spin-polarised): from 6 s (27 atoms, 12 k-points) to 20 s (45 atoms, 9 k-points) on 16 vCPUs (AMD EPYC), summing to 31 min.", "r²SCAN+U single point, 16 runs (27 atoms, spin-polarised): from 19 s to 23 s (both of those: 9 k-points) on 4 vCPUs (AMD EPYC), summing to 5.6 min.", "PBEsol+U single point (9 atoms, 4×4×4 k-mesh, spin-polarised): 8 s on 4 vCPUs (AMD EPYC).", "PBEsol+U relaxation (9 atoms, 4×4×4 k-mesh, spin-polarised, 7 steps): 17 s on 4 vCPUs (AMD EPYC).", "PBEsol+U relaxation (9 atoms, 7×7×7 k-mesh, spin-polarised, 2 steps): 9 s on 16 vCPUs (AMD EPYC).", "PBEsol+U single point with band energies, 3 runs (9 atoms, 7×7×7 k-mesh, spin-polarised): from 14 s (bands at 15 k-points) to 25 s (bands at 68 k-points) on 4 vCPUs (AMD EPYC), summing to 54 s.", "PBEsol+U DFPT permittivity and Born charges with their ground state (9 atoms, 4×4×4 k-mesh, further k-points of its own for the field's response, spin-polarised): 29 s on 4 vCPUs (AMD EPYC).", "phono3py and FourPhonon, phonon Boltzmann transport with three-phonon scattering and randomly sampled four-phonon processes, after a fit of force constants to given forces (9 atoms, 1,089 three-phonon q-points): 4.3 min on 16 vCPUs (Intel Xeon).", "Together these used 9.9 vCPU-hours."]}}